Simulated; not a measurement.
{"formula": "Sc6IrTe2", "space_group": "P-62m", "property": "phonon spectrum", "method": {"name": "harmonic phonons by finite displacements in r²SCAN", "program": "Our DFT code for the forces and phonopy 4.13 for the interpolation, with our own scripts for the force constants and sums", "known_error": "In our tests of r²SCAN, 11 of 136 crystals with a measured structure had an imaginary mode, and in 7 crystals whose lowest mode was at 20i to 73i cm⁻¹, VASP's lay within 9 cm⁻¹ of it."}, "notes": ["The force constants are from frozen waves at 6 distinct wavevectors, on a superlattice that is at least 15 Å across.", "The electrons are smeared by 0.15 eV, which weakens any anomaly that comes from the Fermi surface.", "The zone's boundary is listed only where a wave doubles the cell.", "The k-points can move a metal's low modes far: in our tests a denser mesh raised one by half in one metal, and made a large imaginary one real in another.", "The spectrum is that of this magnetic state, and weak moments that the real metal lacks could hide an instability.", "The dispersion's lines are in the reciprocal axes of the conventional cell, and run from Γ up to the wave that doubles the primitive cell. A point with * is interpolated, which is least sure for the lowest branches, and can make a real mode imaginary.", "A negative frequency is an imaginary one.", "The values leave out spin–orbit coupling."], "caution": "Some of these results are doubtful; see the notes after them.", "structure": {"cell": {"a": 7.748, "c": 3.832}, "sites": [["Sc", "3f", 0.3873, 0, 0], ["Sc", "3g", 0.7597, 0, 0.5], ["Ir", "1a", 0, 0, 0], ["Te", "2d", "1/3", "2/3", 0.5]], "relaxed_in": "r²SCAN", "starting_structure": "a calculated one from the Materials Cloud three-dimensional crystals database, as copied in the data set Massive Atomic Diversity"}, "values": {"has_imaginary_modes": true, "most_imaginary_frequency_cm-1": -72, "most_imaginary_at": "M", "highest_frequency_cm-1": 272, "optical_frequencies_at_gamma_cm-1": [-55, -55, 94, 94, 98, 98, 131, 131, 140, 150, 161, 161, 161, 176, 176, 195, 195, 195, 195, 198, 203, 231, 231, 270], "frequencies_at_zone_boundary_cm-1": {"M": [-72, -52, 63, 65, 73, 74, 91, 95, 105, 114, 135, 148, 149, 151, 153, 155, 167, 170, 186, 198, 198, 202, 204, 219, 223, 224, 271], "L": [26, 36, 73, 96, 101, 106, 107, 110, 115, 116, 139, 142, 147, 149, 163, 164, 166, 176, 186, 193, 200, 203, 210, 226, 228, 242, 254], "A": [32, 32, 68, 96, 96, 98, 112, 112, 120, 134, 138, 138, 151, 151, 166, 168, 168, 176, 188, 188, 193, 193, 207, 234, 234, 239, 254]}, "dispersion_cm-1": {"(ζ, 0, 0)": {"ζ = 0": [-55, -55, 0, 0, 0, 94, 94, 98, 98, 131, 131, 140, 150, 161, 161, 161, 176, 176, 195, 195, 195, 195, 199, 203, 231, 231, 270], "ζ = 1/4*": [-65, -54, 37, 37, 60, 89, 92, 93, 97, 127, 132, 145, 150, 156, 157, 159, 172, 173, 191, 196, 197, 199, 201, 210, 227, 228, 270], "ζ = 1/2": [-72, -52, 63, 65, 73, 74, 91, 95, 105, 114, 135, 148, 149, 151, 153, 155, 167, 170, 186, 198, 198, 202, 204, 219, 223, 224, 271]}, "(ζ, ζ, 0)": {"ζ = 0": [-55, -55, 0, 0, 0, 94, 94, 98, 98, 131, 131, 140, 150, 161, 161, 161, 176, 176, 195, 195, 195, 195, 199, 203, 231, 231, 270], "ζ = 1/3*": [-64, -64, 70, 77, 80, 80, 80, 80, 111, 124, 124, 149, 149, 150, 153, 155, 168, 168, 191, 191, 202, 202, 203, 220, 223, 223, 271], "ζ = 1/2": [-72, -52, 63, 65, 73, 74, 91, 95, 105, 114, 135, 148, 149, 151, 153, 155, 167, 170, 186, 198, 198, 202, 204, 219, 223, 224, 271]}, "(0, 0, ζ)": {"ζ = 0": [-55, -55, 0, 0, 0, 94, 94, 98, 98, 131, 131, 140, 150, 161, 161, 161, 176, 176, 195, 195, 195, 195, 199, 203, 231, 231, 270], "ζ = 1/4": [-24, -24, 70, 70, 76, 100, 104, 105, 105, 132, 132, 133, 154, 158, 158, 170, 170, 173, 188, 188, 199, 199, 209, 211, 233, 233, 272], "ζ = 1/2": [32, 32, 68, 96, 96, 98, 112, 112, 120, 134, 138, 138, 151, 151, 166, 168, 168, 176, 188, 188, 193, 193, 207, 234, 234, 239, 254]}}, "density_of_states": {"bin_width_cm-1": 20, "percent_of_modes": [1, 2, 2, 4, 11, 9, 8, 12, 13, 11, 9, 9, 1, 3], "percent_imaginary": 4.9}, "mean_frequency_cm-1": null, "zero_point_energy_meV_per_atom": null, "vibrational_entropy_J_per_K_mol_atoms": null, "isochoric_heat_capacity_J_per_K_mol_atoms": null}, "ground_state": {"method": "r²SCAN", "program": "our DFT code", "energy_above_hull_meV_per_atom": 8, "magnetic_order": "ferromagnetic", "kind_of_order_is_decided_in_this_method": false}, "notes_on_the_results": {"notes": ["The imaginary modes weren't calculated again with more k-points, although too few can make one where the bands are steep.", "There are imaginary modes at 4 of the 6 wavevectors that were calculated. The lowest calculated mode is 72i cm⁻¹ at M. It has 72% of its kinetic energy on Ir and 24% on Sc, and moves the atoms mostly perpendicular to c. Ir moves furthest. So in r²SCAN the crystal would distort at 0 K, but that functional can invent such a mode in a magnetic metal. In our test it gave a stable ferromagnet (hcp Co) a mode of about 250i cm⁻¹ in two codes, where PBEsol has a real one at 266 cm⁻¹.", "The sums over the modes don't count as values, since they need every mode to be real. With every imaginary mode, which is 4.9% of all, taken as a real one of the same size, the sums over the zone give a mean frequency of 148 cm⁻¹, a zero-point energy of 27.6 meV per atom, and at 298 K an entropy of 36.8 and a heat capacity of 23.8 J/(K·mol of atoms). The lowest gap in the spectrum runs from 242 to 254 cm⁻¹.", "The forces are those of its calculated ferromagnetic order at 0 K.", "The remaining notes are on the crystal's structure and ground state.", "The magnetic order is undecided, since the lowest states are too close to rank with confidence. DFT often gives a metal weak moments that the real one lacks, so this one's may not be real."]}, "run_times": {"this_property": ["Our DFT code, r²SCAN single point, 29 runs (spin-polarised): from 63 s (9 atoms, 768 k-points) to 15 min (18 atoms, 384 k-points) on 16 vCPUs (AMD EPYC), summing to 4.7 h.", "Our DFT code, r²SCAN single point, 11 runs (36 atoms, 192 k-points, spin-polarised): 13 to 19 min each on 32 vCPUs (AMD EPYC), summing to 2.7 h.", "phonopy, phonon spectrum and thermal properties from given force constants (9 atoms): 2 s on 4 vCPUs (AMD EPYC).", "phonopy, phonon density of states from given force constants (9 atoms): 2 s on 4 vCPUs (AMD EPYC).", "phonopy, phonon dispersion from given force constants (9 atoms): 1 s on 4 vCPUs (AMD EPYC).", "Together these used 162 vCPU-hours."]}}